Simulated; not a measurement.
{"formula": "Sr5(PO4)3F", "space_group": "P6_3/m", "property": "effective masses", "method": {"name": "r²SCAN without spin–orbit coupling or phonons, as the bare bands' conductivity masses, averaged over each edge's carriers at 300 K", "program": "The DFT code and BoltzTraP2 26.3.1", "known_error": "We have no test on bands as narrow as its holes', whose masses depend strongly on the functional, and whose real carriers often hop as small polarons, while in our tests the electrons' masses of 12 semiconductors were 8% off HSE06's."}, "notes": ["A carrier's mass is the harmonic mean over directions.", "The distance to the next band is the least at one k-point, among the states within 0.1 eV of the edge.", "Coordinates of k are in the reciprocal axes of the conventional cell.", "The remaining notes are on the crystal's structure and ground state.", "The gap in r²SCAN is typically 20 to 30% too narrow, by our tests."], "values": {"electron_mass_mₑ": 0.5, "electron_masses_by_direction_mₑ": {"in the ab plane": 0.5, "along c": 0.49}, "electron_density_of_states_mass_mₑ": 0.49, "effective_density_of_conduction_states_at_300_K_per_cm3": 8.6e+18, "conduction_bottom_at": "Γ", "distance_to_the_next_conduction_band_eV": 1.15, "hole_mass_mₑ": 12, "hole_masses_by_direction_mₑ": {"in the ab plane": 22, "along c": 6.6}, "hole_density_of_states_mass_mₑ": 13, "effective_density_of_valence_states_at_300_K_per_cm3": 1.2e+21, "valence_top_at": "near k = (0.2, 0.07, 0)", "distance_to_the_next_valence_band_eV": 0.0}, "structure": {"cell": {"a": 9.725, "c": 7.299}, "sites": [["Sr", "4f", "1/3", "2/3", -0.0003], ["Sr", "6h", 0.0143, 0.2545, 0.25], ["P", "6h", 0.4001, 0.3679, 0.25], ["O", "6h", 0.1494, 0.6688, 0.25], ["O", "6h", 0.5362, 0.1197, 0.25], ["O", "12i", 0.0845, 0.3448, 0.5789], ["F", "2a", 0, 0, 0.25]], "relaxed_in": "r²SCAN", "starting_structure": "a measured one from the Crystallography Open Database"}, "ground_state": {"method": "r²SCAN", "program": "dft", "energy_above_hull_meV_per_atom": 0, "magnetic_order": "none"}, "run_times": {"this_property": ["r²SCAN single point with band energies, 5 runs (42 atoms, 36 k-points): from 10 s (bands at 20 k-points) to 87 s (bands at 320 k-points) on 16 vCPUs, summing to 3.8 min.", "r²SCAN single point with band energies (42 atoms, 36 k-points, bands at 1 k-point): 28 s on 4 vCPUs (AMD EPYC).", "BoltzTraP2, band interpolation and Boltzmann transport (42 atoms, 15 bands, 163 irreducible k-points): 4 s on 4 vCPUs (AMD EPYC).", "Together these used 63 vCPU-minutes."]}}